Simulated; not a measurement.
{"formula": "CrFe7", "space_group": "I4/mmm", "property": "orbital make-up of the electronic states", "method": {"name": "r²SCAN, with Löwdin's projections of the states", "program": "our DFT code", "known_error": "In our tests on 61 crystals, our DFT code and VASP agreed within 0.05 eV on a centre and 1 point on a share nine times in ten, but another choice of orbitals often changes a share by 10 to 60% of itself, and typically moves a centre by 0.1 eV, or by 0.3 for an early metal's d and 0.7 for a metal's p."}, "notes": ["Our DFT code projects the states on free atoms' orbitals, made orthogonal by Löwdin's method, and our own script averages over energy, so counts and shares are approximate.", "A shell's centre is the mean energy of the middle 80% of its filled states, over all its element's atoms, and its marks are the means around their 10% and 90% points. Its count includes its share of the bonds, so a formally empty shell has one too.", "Energies are from the Fermi level, and states are counted down to −12 eV, or −17 for Cr 3d. A shell may have gaps between its marks, so its centre is a mean and needn't be a level. Weight in a distant band can pull a mark far out, and the centre too.", "Densities of states are of both spins, and are converged to about 5%, except beside narrow peaks and in dips. Those at the Fermi level are averaged over about 0.1 eV, so beside a steep edge they take in its tail.", "The rest of the states lies in shells that aren't named, such as most elements' outer s, or in no orbital, as between the atoms. Most metals' empty p shells aren't projected on, so their neighbours' counts and shares take in part of that weight.", "The remaining notes are on the crystal's structure and ground state.", "r²SCAN puts the magnetic metals Cr, Fe and Co too low in energy beside many of their compounds, so one that has been made can seem unstable, most of all where that element is among its competing phases.", "r²SCAN can give a metal moments that are too large, or that the real one lacks, and can choose the wrong order."], "structure": {"cell": {"a": 4.043, "c": 11.505}, "sites": [["Cr", "2a", 0, 0, 0], ["Fe", "2b", 0, 0, 0.5], ["Fe", "4e", 0, 0, 0.251], ["Fe", "8g", 0, 0.5, 0.1267]], "relaxed_in": "r²SCAN", "starting_structure": "a calculated one from the Alexandria database"}, "values": {"filled_shells": {"Cr 3d": {"electrons_per_atom": 5.0, "centre_eV": -3.32, "lower_mark_eV": -4.7, "upper_mark_eV": -1.5}, "Fe 3d": {"electrons_per_atom": 6.8, "centre_eV": -2.69, "lower_mark_eV": -4.7, "upper_mark_eV": -1.0}}, "states_at_the_fermi_level_per_eV_per_atom": 0.5, "mean_states_per_eV_per_atom_in_ranges_from_the_fermi_level": {"−1.5 to 0 eV": 0.99, "−0.3 to 0 eV": 0.38, "0 to 0.3 eV": 0.79, "0 to 1.5 eV": 0.89}, "shares_at_the_fermi_level_percent": {"Fe 3d": 67, "Cr 3d": 13, "the rest": 19}, "states_at_the_fermi_level_per_eV_per_atom_of_its_element": {"Cr 3d": 0.54, "Fe 3d": 0.38}}, "ground_state": {"method": "r²SCAN", "program": "our DFT code", "energy_above_hull_meV_per_atom": 31, "magnetic_order": "ferrimagnetic"}, "notes_on_the_results": {"notes": ["Within 1.5 eV of the Fermi level the density of states, per eV and atom and averaged over about 0.1 eV, is highest (1.81) at the lower end of that range. Within 1.5 eV of the Fermi level it is lowest (0.33) at −0.25 eV."]}, "run_times": {"this_property": ["Our DFT code, r²SCAN single point with density of states (8 atoms, 9×9×9 k-mesh, 17×17×17 k-mesh for the density of states, spin-polarised): 42 s on 16 vCPUs (AMD EPYC)."]}}